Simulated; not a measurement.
{"series": "The Ge–Ti system: Hall coefficients", "what_changes": "the structure, and the share of Ti where the formulas differ", "about": "These values are gathered from the members' own records, and the series may have further members that aren't given here. A pair of members is compared in the methods that have both. The methods disagree on it if two put it in opposite orders, each by more than any stated margin, and it's otherwise too close to tell if one is within that margin. Signs are counted likewise. A percentage is null where the mean size is within the margin. Agreement between methods doesn't show that they're right.", "quantities": [{"quantity": "the mean weak-field Hall coefficient at 295 K, for equal mean free paths, in 1e-10 m³/C", "methods_and_checks": ["Plane-wave PAW DFT, on perfect crystals at zero pressure, some of which may really be disordered, or stable only at another pressure or temperature. The main method is r²SCAN. Every method takes the main one's 0 K lattice. The transport is semiclassical, and the scattering isn't calculated: all states are assumed to have equal paths. The mean is a third of the Hall tensor's trace, and is negative for electrons. Our Hall coefficients missed their lab check, which was fixed beforehand for equal paths. In 15 nonmagnetic compounds at room temperature, two of them silicides and none an aluminide, the main method's differed from the measured ones by a median 59%, with one sign wrong, and 5 of 14 elements' signs were wrong too. For equal times the compounds' differed by 57%, with no sign wrong. With the phonons' own scattering they differed by 39%, with no sign wrong, in the 14 that gave a value. Most of the measurements are of films or were read off figures, and three doubtful ones were left out. Other studies of three of our worst misses, which we looked for only afterwards, differ from those used by up to tenfold and lie nearer to ours, so these figures may overstate our errors up to twofold."], "members": [{"member": "TiGe2 (Fddd)", "note": "In HSE06 the program warned of a possible lower state, with a gap or unpaired spins, though true metals can get that warning too. None was searched for. The mean Hall coefficient's sign depends on the scattering: r²SCAN's for equal paths is the opposite of that for equal times and the phonons' own scattering in r²SCAN, and so may be wrong.", "r²SCAN": 1.66, "PBEsol": 1.8, "LAK": 1.74, "HSE06": 1.41, "r²SCAN with spin–orbit coupling": 1.66}, {"member": "Ti6Ge5 (Ibam)", "note": "In HSE06 the program warned of a possible lower state, with a gap or unpaired spins, though true metals can get that warning too. None was searched for. The mean Hall coefficient's sign depends on the scattering: r²SCAN's for equal paths is the opposite of that for equal times, and so may be wrong. In r²SCAN its bands' parts of the mean Hall coefficient for equal paths nearly cancel, so unequal scattering could change even its sign. In r²SCAN its ρλ differs 3-fold between directions, so a polycrystal's Hall coefficient can lie far from this mean. In r²SCAN, PBEsol and LAK the Hall tensor's terms change sharply with energy, which our row of energies may not resolve, so at 295 K it may be 10% off or more.", "r²SCAN": -0.319, "PBEsol": -0.368, "LAK": 0.043, "HSE06": -1.7, "r²SCAN with spin–orbit coupling": -0.372}, {"member": "Ti5Ge3 (P6_3/mcm)", "note": "In HSE06 the program warned of a possible lower state, with a gap or unpaired spins, though true metals can get that warning too. None was searched for. For a field along at least one axis, the Hall coefficient's sign depends on the scattering. In r²SCAN its bands' parts of the mean Hall coefficient for equal paths nearly cancel, so unequal scattering could change even its sign. In PBEsol and LAK the Hall tensor's terms change sharply with energy, which our row of energies may not resolve, so at 295 K it may be 10% off or more.", "r²SCAN": 1.14, "PBEsol": 0.57, "LAK": 0.748, "HSE06": 5.37, "r²SCAN with spin–orbit coupling": 1.04}], "agreement": {"margin": 0.05, "all methods": {"on_each_member's_sign": {"agree": 2, "disagree": 0, "too_close_to_tell": 1}, "on_each_pair's_order": {"agree": 2, "disagree": 1}}, "PBEsol against r²SCAN": {"on_each_member's_sign": {"agree": 3, "disagree": 0}, "on_each_pair's_order": {"agree": 3, "disagree": 0}, "mean_difference": -0.16, "mean_absolute_difference_as_percent_of_the_mean_size": 24.3, "mean_absolute_difference_in_changes_between_members_as_percent_of_their_mean_size": 35.9}, "LAK against r²SCAN": {"on_each_member's_sign": {"agree": 2, "disagree": 0, "too_close_to_tell": 1}, "on_each_pair's_order": {"agree": 3, "disagree": 0}, "mean_difference": 0.0167, "mean_absolute_difference_as_percent_of_the_mean_size": 26.7, "mean_absolute_difference_in_changes_between_members_as_percent_of_their_mean_size": 38.1}, "HSE06 against r²SCAN": {"on_each_member's_sign": {"agree": 3, "disagree": 0}, "on_each_pair's_order": {"agree": 2, "disagree": 1}, "mean_difference": 0.866, "mean_absolute_difference_as_percent_of_the_mean_size": 187.9, "mean_absolute_difference_in_changes_between_members_as_percent_of_their_mean_size": 283.5}, "r²SCAN with spin–orbit coupling against r²SCAN": {"on_each_member's_sign": {"agree": 3, "disagree": 0}, "on_each_pair's_order": {"agree": 3, "disagree": 0}, "mean_difference": -0.051, "mean_absolute_difference_as_percent_of_the_mean_size": 4.9, "mean_absolute_difference_in_changes_between_members_as_percent_of_their_mean_size": 5.1}}}, {"quantity": "the mean weak-field Hall coefficient at 295 K, for equal relaxation times, in 1e-10 m³/C", "methods_and_checks": ["Plane-wave PAW DFT, on perfect crystals at zero pressure, some of which may really be disordered, or stable only at another pressure or temperature. The main method is r²SCAN. Every method takes the main one's 0 K lattice. The transport is semiclassical, and the scattering isn't calculated: all states are assumed to have equal times. The mean is a third of the Hall tensor's trace, and is negative for electrons. Our Hall coefficients missed their lab check, which was fixed beforehand for equal paths. In 15 nonmagnetic compounds at room temperature, two of them silicides and none an aluminide, the main method's differed from the measured ones by a median 59%, with one sign wrong, and 5 of 14 elements' signs were wrong too. For equal times the compounds' differed by 57%, with no sign wrong. With the phonons' own scattering they differed by 39%, with no sign wrong, in the 14 that gave a value. Most of the measurements are of films or were read off figures, and three doubtful ones were left out. Other studies of three of our worst misses, which we looked for only afterwards, differ from those used by up to tenfold and lie nearer to ours, so these figures may overstate our errors up to twofold."], "members": [{"member": "TiGe2 (Fddd)", "note": "In HSE06 the program warned of a possible lower state, with a gap or unpaired spins, though true metals can get that warning too. None was searched for. The mean Hall coefficient's sign depends on the scattering: r²SCAN's for equal paths is the opposite of that for equal times and the phonons' own scattering in r²SCAN, and so may be wrong.", "r²SCAN": -1.11, "PBEsol": -1.14, "LAK": -1.06, "HSE06": -1.08, "r²SCAN with spin–orbit coupling": -1.13}, {"member": "Ti6Ge5 (Ibam)", "note": "In HSE06 the program warned of a possible lower state, with a gap or unpaired spins, though true metals can get that warning too. None was searched for. The mean Hall coefficient's sign depends on the scattering: r²SCAN's for equal paths is the opposite of that for equal times, and so may be wrong. In r²SCAN its bands' parts of the mean Hall coefficient for equal paths nearly cancel, so unequal scattering could change even its sign. In r²SCAN its ρλ differs 3-fold between directions, so a polycrystal's Hall coefficient can lie far from this mean. In r²SCAN, PBEsol and LAK the Hall tensor's terms change sharply with energy, which our row of energies may not resolve, so at 295 K it may be 10% off or more.", "r²SCAN": 2.83, "PBEsol": 2.62, "LAK": 3.06, "HSE06": 2.25, "r²SCAN with spin–orbit coupling": 2.77}, {"member": "Ti5Ge3 (P6_3/mcm)", "note": "In HSE06 the program warned of a possible lower state, with a gap or unpaired spins, though true metals can get that warning too. None was searched for. For a field along at least one axis, the Hall coefficient's sign depends on the scattering. In r²SCAN its bands' parts of the mean Hall coefficient for equal paths nearly cancel, so unequal scattering could change even its sign. In PBEsol and LAK the Hall tensor's terms change sharply with energy, which our row of energies may not resolve, so at 295 K it may be 10% off or more.", "r²SCAN": 3.91, "PBEsol": 3.65, "LAK": 3.71, "HSE06": 6.35, "r²SCAN with spin–orbit coupling": 3.96}], "agreement": {"margin": 0.05, "all methods": {"on_each_member's_sign": {"agree": 3, "disagree": 0}, "on_each_pair's_order": {"agree": 3, "disagree": 0}}, "PBEsol against r²SCAN": {"on_each_member's_sign": {"agree": 3, "disagree": 0}, "on_each_pair's_order": {"agree": 3, "disagree": 0}, "mean_difference": -0.167, "mean_absolute_difference_as_percent_of_the_mean_size": 6.4, "mean_absolute_difference_in_changes_between_members_as_percent_of_their_mean_size": 4.6}, "LAK against r²SCAN": {"on_each_member's_sign": {"agree": 3, "disagree": 0}, "on_each_pair's_order": {"agree": 3, "disagree": 0}, "mean_difference": 0.0267, "mean_absolute_difference_as_percent_of_the_mean_size": 6.1, "mean_absolute_difference_in_changes_between_members_as_percent_of_their_mean_size": 8.6}, "HSE06 against r²SCAN": {"on_each_member's_sign": {"agree": 3, "disagree": 0}, "on_each_pair's_order": {"agree": 3, "disagree": 0}, "mean_difference": 0.63, "mean_absolute_difference_as_percent_of_the_mean_size": 38.9, "mean_absolute_difference_in_changes_between_members_as_percent_of_their_mean_size": 60.2}, "r²SCAN with spin–orbit coupling against r²SCAN": {"on_each_member's_sign": {"agree": 3, "disagree": 0}, "on_each_pair's_order": {"agree": 3, "disagree": 0}, "mean_difference": -0.01, "mean_absolute_difference_as_percent_of_the_mean_size": 1.7, "mean_absolute_difference_in_changes_between_members_as_percent_of_their_mean_size": 2.2}}}, {"quantity": "the transverse magnetoresistance at 295 K, in 10 T and for a path of 10 nm, in %", "methods_and_checks": ["Plane-wave PAW DFT, on perfect crystals at zero pressure, some of which may really be disordered, or stable only at another pressure or temperature. The main method is r²SCAN. Every method takes the main one's 0 K lattice. The transport is semiclassical, and the scattering isn't calculated: all states are assumed to have equal paths. It's a mean over three axes at right angles, and has no lab check."], "members": [{"member": "TiGe2 (Fddd)", "note": "In HSE06 the program warned of a possible lower state, with a gap or unpaired spins, though true metals can get that warning too. None was searched for.", "r²SCAN": 0.73, "PBEsol": 0.76, "LAK": 0.72, "HSE06": 0.69, "r²SCAN with spin–orbit coupling": 0.71}, {"member": "Ti6Ge5 (Ibam)", "note": "In HSE06 the program warned of a possible lower state, with a gap or unpaired spins, though true metals can get that warning too. None was searched for.", "r²SCAN": 4.8, "PBEsol": 4.8, "LAK": 4.7, "HSE06": 4.7, "r²SCAN with spin–orbit coupling": 4.6}, {"member": "Ti5Ge3 (P6_3/mcm)", "note": "In HSE06 the program warned of a possible lower state, with a gap or unpaired spins, though true metals can get that warning too. None was searched for.", "r²SCAN": 1.3, "PBEsol": 1.3, "LAK": 1.2, "HSE06": 1.4, "r²SCAN with spin–orbit coupling": 1.4}], "agreement": {"margin": 0.01, "all methods": {"on_each_member's_sign": {"agree": 3, "disagree": 0}, "on_each_pair's_order": {"agree": 3, "disagree": 0}}, "PBEsol against r²SCAN": {"on_each_member's_sign": {"agree": 3, "disagree": 0}, "on_each_pair's_order": {"agree": 3, "disagree": 0}, "mean_difference": 0.01, "mean_absolute_difference_as_percent_of_the_mean_size": 0.4, "mean_absolute_difference_in_changes_between_members_as_percent_of_their_mean_size": 0.7}, "LAK against r²SCAN": {"on_each_member's_sign": {"agree": 3, "disagree": 0}, "on_each_pair's_order": {"agree": 3, "disagree": 0}, "mean_difference": -0.07, "mean_absolute_difference_as_percent_of_the_mean_size": 3.1, "mean_absolute_difference_in_changes_between_members_as_percent_of_their_mean_size": 2.2}, "HSE06 against r²SCAN": {"on_each_member's_sign": {"agree": 3, "disagree": 0}, "on_each_pair's_order": {"agree": 3, "disagree": 0}, "mean_difference": -0.0133, "mean_absolute_difference_as_percent_of_the_mean_size": 3.5, "mean_absolute_difference_in_changes_between_members_as_percent_of_their_mean_size": 4.9}, "r²SCAN with spin–orbit coupling against r²SCAN": {"on_each_member's_sign": {"agree": 3, "disagree": 0}, "on_each_pair's_order": {"agree": 3, "disagree": 0}, "mean_difference": -0.04, "mean_absolute_difference_as_percent_of_the_mean_size": 4.7, "mean_absolute_difference_in_changes_between_members_as_percent_of_their_mean_size": 7.4}}}]}